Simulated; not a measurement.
{"material": "amorphous Fe₆₇Zr₂₀Co₁₃", "nominal_atomic_percent": {"Co": 13.0, "Fe": 67.0, "Zr": 20.0}, "how_its_cells_were_made": "The learned potential PET-OMat-S 1.0 cooled 4 melts of about 100 atoms (starting temperature 1600 to 1900 K) at 13 to 38 K/ps, with its pressure corrected to DFT's, to 45% of their starting temperature, and then to 300 K in a few ps. VASP, in r²SCAN at one k-point, with collinear spin from a ferromagnetic start, then relaxed each glass's atoms and volume at 0 K. So fast a quench leaves more disorder than a real glass has, and the composition may really crystallise or unmix.", "cell": "Number 3 of 4. One cell's values scatter about the glass's.", "atoms_in_the_cell": {"Co": 12, "Fe": 66, "Zr": 20}, "structure": {"method": "A learned potential's quench, relaxed in r²SCAN by VASP.", "cubic_cell_side_angstrom": 11.122, "positions_angstrom": {"Co": [[10.88, 8.27, 7.2], [0.1, 0.26, 9.0], [8.35, 6.65, 1.72], [6.43, 10.09, 0.87], [1.64, 8.29, 6.0], [4.56, 10.65, 10.56], [1.99, 0.95, 2.49], [8.32, 8.94, 1.59], [10.29, 9.58, 2.27], [0.93, 3.77, 7.29], [0.68, 6.61, 10.7], [8.04, 5.6, 8.41]], "Fe": [[6.31, 9.05, 7.55], [6.69, 5.81, 3.37], [5.08, 10.23, 5.79], [1.52, 3.31, 2.34], [2.07, 2.91, 9.18], [10.12, 5.75, 7.13], [7.78, 5.7, 5.67], [1.35, 8.14, 1.36], [1.91, 9.53, 8.08], [1.18, 5.66, 5.99], [10.13, 3.98, 5.53], [4.18, 1.33, 6.19], [6.37, 7.96, 2.21], [5.26, 5.0, 5.05], [6.53, 0.56, 7.17], [7.66, 1.82, 2.56], [7.99, 10.6, 3.18], [4.63, 1.8, 8.64], [4.56, 8.33, 9.17], [0.24, 10.79, 6.46], [8.62, 5.89, 10.71], [0.32, 5.01, 3.8], [5.74, 9.74, 3.55], [3.68, 4.51, 1.67], [1.62, 7.14, 3.96], [4.23, 10.61, 8.11], [2.66, 4.78, 4.14], [3.47, 6.52, 5.63], [9.93, 7.21, 8.99], [3.31, 6.59, 0.08], [0.86, 10.45, 0.74], [5.96, 5.8, 0.98], [3.9, 8.45, 6.92], [1.71, 5.84, 1.93], [7.44, 3.6, 4.32], [9.11, 5.49, 3.69], [5.75, 3.37, 1.53], [3.57, 8.83, 4.48], [2.56, 8.77, 10.44], [8.34, 3.73, 6.97], [0.18, 9.14, 9.72], [6.13, 2.81, 6.23], [7.87, 4.27, 1.87], [2.64, 10.56, 6.01], [2.35, 0.05, 9.9], [6.3, 3.73, 8.39], [2.13, 1.13, 7.62], [5.9, 7.75, 5.12], [9.79, 9.57, 4.98], [5.89, 6.27, 9.88], [5.48, 0.69, 2.24], [7.21, 4.12, 10.51], [8.33, 7.77, 6.74], [5.08, 8.19, 0.29], [10.07, 7.89, 0.34], [8.9, 2.59, 0.54], [8.19, 7.95, 3.98], [1.8, 4.45, 11.02], [7.45, 9.88, 5.51], [6.64, 10.62, 9.37], [3.68, 0.2, 3.99], [10.57, 7.33, 2.76], [6.27, 0.91, 4.6], [10.33, 7.06, 5.18], [10.71, 1.98, 7.43], [9.72, 3.19, 3.3]], "Zr": [[7.54, 8.19, 10.07], [9.05, 10.17, 7.87], [5.63, 6.26, 7.41], [0.34, 1.93, 10.97], [8.89, 1.31, 5.44], [1.13, 9.91, 3.83], [9.16, 10.84, 11.08], [10.53, 4.41, 9.26], [10.48, 4.84, 1.26], [10.4, 0.92, 2.62], [3.35, 1.92, 0.6], [1.3, 2.12, 5.01], [2.09, 6.57, 8.45], [4.37, 2.78, 3.78], [8.4, 1.97, 8.87], [4.36, 4.26, 10.08], [6.39, 1.56, 10.96], [3.48, 3.85, 6.86], [4.09, 6.83, 2.87], [3.55, 9.88, 1.7]]}}, "density": {"method": "The volume that VASP's r²SCAN gave after the learned potential's quench.", "known_error": "Against 31 measured amorphous metals it was 3% high on average, and its root-mean-square error in a change was 9%.", "g_per_cm3": 7.5}}